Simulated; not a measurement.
{"formula": "SrIrAl5", "space_group": "P4/mmm", "property": "relaxed structure and formation energy", "method": {"name": "r²SCAN", "program": "dft", "known_error": "On alloys and other crystals with few anions or none in our tests, it missed measured formation enthalpies by 0.05 eV per atom and volumes by 1.5% on average. Its competing phases and elements may have used any of our builds. Put on one zero, their energies agreed within 0.13 meV per atom in nine of ten, but about one magnetic run in fifty ended in another state."}, "notes": ["A learned potential took the relaxation's first steps, and DFT finished it. No distortion of lower symmetry was looked for, except any that an order of spins or orbitals brings, so the crystal may be unstable against one.", "The values with spin–orbit coupling rest on a further run, with no atom moved. All the others leave it out.", "The hull is built from a list of measured and predicted phases of these elements, in the same method. Most of those were relaxed by a learned potential and then loosely by DFT, which in a few left the potential's cell as it was.", "In our tests the cohesive energies of 22 transition metals missed by 0.4 eV per atom on average, and a compound carries its elements' errors in proportion.", "The states at the Fermi level are averaged over about 0.1 eV.", "A label such as Al1 counts that element's sites, in the structure's order.", "The formation energy is relative to fcc Sr (ferromagnetic in r²SCAN, unlike the real metal; the moments lower that metal by about 8 meV per Sr atom), fcc Ir and fcc Al.", "Our list of phases has no other structure of this formula, so none was compared."], "structure": {"cell": {"a": 4.376, "c": 7.061}, "sites": [["Sr", "1a", 0, 0, 0], ["Ir", "1b", 0, 0, 0.5], ["Al", "1c", 0.5, 0.5, 0], ["Al", "4i", 0, 0.5, 0.3127]], "relaxed_in": "r²SCAN", "before_relaxation": {"source": "a calculated one from the Alexandria database", "space_group": "P4/mmm", "cell": {"a": 4.386, "c": 7.125}, "sites": [["Sr", "1a", 0, 0, 0], ["Ir", "1b", 0, 0, 0.5], ["Al", "1c", 0.5, 0.5, 0], ["Al", "4i", 0, 0.5, 0.3115]]}}, "values": {"formation_energy_eV_per_atom": -0.428, "energy_above_hull_meV_per_atom": 141, "cohesive_energy_eV_per_atom": 4.27, "band_gap_eV": 0.0, "states_at_fermi_level_per_eV_per_atom": 0.28, "unenhanced_sommerfeld_coefficient_mJ_per_K2_per_mol_of_atoms": 0.65, "density_g_per_cm3": 5.09, "volume_Å3_per_atom": 19.31, "magnetic_order": "none", "formation_energy_with_spin_orbit_eV_per_atom": -0.424, "band_gap_with_spin_orbit_eV": 0.0, "states_at_fermi_level_with_spin_orbit_per_eV_per_atom": 0.28, "dimensions_of_bonding": 3, "is_polar": false, "nearest_neighbours_Å": {"Ir–Al": 2.56, "Sr–Al": 3.09}, "neighbours": {"Sr": "12 Al (4 at 3.09 and 8 at 3.11 Å)", "Ir": "8 Al at 2.56 Å [cube]", "Al1": "4 Sr at 3.09 Å and 8 Al at 3.11 Å [cuboctahedron]", "Al2": "2 Ir at 2.56 Å, 7 Al (1 at 2.65, 4 at 3.09 and 2 at 3.11 Å) and 2 Sr at 3.11 Å"}, "shortest_distances_of_other_pairs_Å": {"Sr–Ir": 3.53}, "lowest_mixture_of_other_formulas": [{"formula": "Sr2Ir3Al9", "space_group": "Cmcm", "share_of_atoms": 0.462, "formation_energy_eV_per_atom": -0.737, "structure_is_by_analogy": true}, {"formula": "SrAl4", "space_group": "I4/mmm", "share_of_atoms": 0.275, "formation_energy_eV_per_atom": -0.26, "structure_is_from": "the Materials Project"}, {"formula": "SrIr2Al9", "space_group": "P6/mmm", "share_of_atoms": 0.264, "formation_energy_eV_per_atom": -0.595, "structure_is_by_analogy": true}], "energy_above_that_mixture_meV_per_atom": 141}, "notes_on_the_results": {"notes": ["No moments survive from a start with parallel spins."]}, "run_times": {"relaxation_and_ground_state": ["The learned potential PET-MAD, first guess at the structure, which DFT may not use (7 atoms): 13 s on 4 vCPUs (Intel Xeon).", "r²SCAN single point, 4 runs (7 atoms): from 13 s (640 k-points) to 20 s (256 k-points, spin-polarised, light settings) on 4 vCPUs (Intel Xeon), summing to 62 s.", "r²SCAN relaxation (7 atoms, 294 k-points, 5 steps): 7 s on 4 vCPUs (AMD EPYC).", "r²SCAN single point with band energies (7 atoms, 384 k-points, bands at 165 k-points): 8 s on 4 vCPUs (AMD EPYC).", "r²SCAN single point with density of states (7 atoms, 128 k-points, 1,024-point k-mesh for the density of states): 21 s on 4 vCPUs (Intel Xeon).", "r²SCAN+SOC single point with density of states (7 atoms, 128 k-points, 1,024-point k-mesh for the density of states): 12 s on 16 vCPUs (AMD EPYC).", "Together these used 11 vCPU-minutes."]}}